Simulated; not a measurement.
{"formula": "BeH2", "space_group": "Ibam", "property": "orbital make-up of the electronic states", "method": {"name": "r²SCAN, with Löwdin's projections of the states", "program": "our DFT code", "known_error": "In our tests on 61 crystals, our DFT code and VASP agreed within 0.05 eV on a centre and 1 point on a share nine times in ten, but another choice of orbitals often changes a share by 10 to 60% of itself, and typically moves a centre by 0.1 eV, or by 0.3 for an early metal's d and 0.7 for a metal's p."}, "notes": ["Our DFT code projects the states on free atoms' orbitals, made orthogonal by Löwdin's method, and our own script averages over energy, so counts and shares are approximate.", "A shell's centre is the mean energy of the middle 80% of its filled states, over all its element's atoms, and its marks are the means around their 10% and 90% points. Its count includes its share of the bonds, so a formally empty shell has one too.", "Energies are from the valence-band top, and states are counted down to −12 eV. A shell may have gaps between its marks, so its centre is a mean and needn't be a level. Weight in a distant band can pull a mark far out, and the centre too.", "The shares of the highest filled and the lowest empty state are means over any states that are degenerate with them. Those within 0.3 eV can differ, since a flatter band nearby can outweigh that state.", "The remaining notes are on the crystal's structure and ground state.", "The gap in r²SCAN is typically 20 to 30% too narrow, by our tests."], "caution": "Some of these results are doubtful; see the notes after them.", "values": {"filled_shells": {"H 1s": {"electrons_per_atom": 1.0, "centre_eV": -2.04, "lower_mark_eV": -5.1, "upper_mark_eV": -0.5}}, "shares_within_0.3_eV_of_the_valence_band_top_percent": {"H 1s": 61, "the rest": 39}, "shares_within_0.3_eV_of_the_conduction_band_bottom_percent": {"H 1s": 11, "the rest": 89}, "shares_of_the_highest_filled_state_percent": {"H 1s": 63, "the rest": 37}, "shares_of_the_lowest_empty_state_percent": {"H 1s": 11, "the rest": 89}}, "structure": {"cell": {"a": 4.102, "b": 8.953, "c": 7.635}, "sites": [["Be", "4a", 0, 0, 0.25], ["Be", "8j", 0.1225, 0.1681, 0], ["H", "8j", 0.2228, 0.8109, 0], ["H", "16k", 0.2252, 0.0883, 0.1518]], "relaxed_in": "r²SCAN", "starting_structure": "a measured one from the Crystallography Open Database"}, "ground_state": {"method": "r²SCAN", "program": "our DFT code", "energy_above_hull_meV_per_atom": 0, "magnetic_order": "none"}, "notes_on_the_results": {"notes": ["The rest of the states lies in shells that aren't named, such as most elements' outer s, or in no orbital, as between the atoms. At the conduction-band bottom it is so large that the named shells are a poor description.", "The remaining notes are on the crystal's structure and ground state.", "Only estimates put some other structures of this formula higher, so one may still be lower. They rest partly on a stored DFT result in ABINIT's r²SCAN, shifted by a fit to the scale of our DFT code's r²SCAN, and partly on a structure that a learned potential relaxed, and DFT didn't."]}, "run_times": {"this_property": ["Our DFT code, r²SCAN single point with density of states (18 atoms, 7×7×7 k-mesh, 15×15×15 k-mesh for the density of states): 13 s on 16 vCPUs (AMD EPYC)."]}}